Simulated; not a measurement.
{"formula": "FeCo3", "space_group": "I4/mmm", "property": "Bader charges", "method": {"name": "r²SCAN, with Bader's analysis of the density", "program": "our DFT code", "known_error": "In our tests on over 100 crystals, our DFT code's and VASP's mean charges of an element differed by 0.01 e in the median, and by about 0.3 e at most, in perchlorates, where our DFT code's match a calculation with all the electrons."}, "notes": ["A Bader charge is not an oxidation state: in a salt it's usually smaller, and in an alloy it also counts how the atoms share the space.", "Our own script averages the atoms' charges, and gives any maximum of the density on a bond between two like atoms of a non-metal or metalloid to those atoms.", "Electrons between the atoms, as in an electride, count as an atom's unless the density has a maximum there.", "The remaining notes are on the crystal's structure and ground state.", "r²SCAN puts the magnetic metals Cr, Fe and Co too low in energy beside many of their compounds, so one that has been made can seem unstable, most of all where that element is among its competing phases.", "r²SCAN can give a metal moments that are too large, or that the real one lacks, and can choose the wrong order."], "caution": "The crystal's structure or ground state is in some doubt; see the notes after the results.", "structure": {"cell": {"a": 3.549, "c": 7.016}, "sites": [["Fe", "2a", 0, 0, 0], ["Co", "2b", 0, 0, 0.5], ["Co", "4d", 0, 0.5, 0.25]], "relaxed_in": "r²SCAN", "starting_structure": "a calculated one from the Alexandria database"}, "values": {"mean_charges_e": {"Fe": 0.26, "Co": -0.09}, "mean_basin_volumes_Å3": {"Fe": 10.6, "Co": 11.2}}, "ground_state": {"method": "r²SCAN", "program": "our DFT code", "energy_above_hull_meV_per_atom": 108, "magnetic_order": "ferromagnetic"}, "notes_on_the_results": {"notes": ["The remaining notes are on the crystal's structure and ground state.", "Another structure of this formula, one from the Materials Project in space group Pm-3m, lies 11 meV per atom below the crystal."]}, "run_times": {"this_property": ["Our DFT code, r²SCAN single point with Bader charges (4 atoms, 4,800 k-points, spin-polarised): 73 s on 4 vCPUs (AMD EPYC)."]}}